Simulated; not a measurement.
{"formula": "Ti5Au6Al", "space_group": "Immm", "property": "orbital make-up of the electronic states", "method": {"name": "r²SCAN, with Löwdin's projections of the states", "program": "our DFT code", "known_error": "In our tests on 61 crystals, our DFT code and VASP agreed within 0.05 eV on a centre and 1 point on a share nine times in ten, but another choice of orbitals often changes a share by 10 to 60% of itself, and typically moves a centre by 0.1 eV, or by 0.3 for an early metal's d and 0.7 for a metal's p."}, "notes": ["Our DFT code projects the states on free atoms' orbitals, made orthogonal by Löwdin's method, and our own script averages over energy, so counts and shares are approximate.", "A shell's centre is the mean energy of the middle 80% of its filled states, over all its element's atoms, and its marks are the means around their 10% and 90% points. Its count includes its share of the bonds, so a formally empty shell has one too.", "Energies are from the Fermi level, and states are counted down to −12 eV, or −17 for Ti 3d and Al 3p. A shell may have gaps between its marks, so its centre is a mean and needn't be a level. Weight in a distant band can pull a mark far out, and the centre too.", "Densities of states are of both spins, and are converged to about 5%, except beside narrow peaks and in dips. Those at the Fermi level are averaged over about 0.1 eV, so beside a steep edge they take in its tail.", "The rest of the states lies in shells that aren't named, such as most elements' outer s, or in no orbital, as between the atoms. Most metals' empty p shells aren't projected on, so their neighbours' counts and shares take in part of that weight.", "These states are calculated without spin–orbit coupling, which would split Au 5d.", "The remaining notes are on the crystal's structure and ground state.", "r²SCAN can give a metal moments that are too large, or that the real one lacks, and can choose the wrong order."], "caution": "The crystal's structure or ground state is in some doubt; see the notes after the results.", "values": {"filled_shells": {"Ti 3d": {"electrons_per_atom": 2.9, "centre_eV": -1.73, "lower_mark_eV": -5.7, "upper_mark_eV": -0.3}, "Au 5d": {"electrons_per_atom": 9.6, "centre_eV": -5.34, "lower_mark_eV": -6.5, "upper_mark_eV": -3.8}, "Al 3p": {"electrons_per_atom": 2.8, "centre_eV": -4.27, "lower_mark_eV": -7.5, "upper_mark_eV": -0.6}}, "states_at_the_fermi_level_per_eV_per_atom": 0.57, "mean_states_per_eV_per_atom_in_ranges_from_the_fermi_level": {"−1.5 to 0 eV": 0.78, "−0.3 to 0 eV": 0.69, "0 to 0.3 eV": 0.55, "0 to 1.5 eV": 0.94}, "shares_at_the_fermi_level_percent": {"Ti 3d": 70, "Au 5d": 9, "Al 3p": 5, "the rest": 17}, "states_at_the_fermi_level_per_eV_per_atom_of_its_element": {"Ti 3d": 0.95, "Au 5d": 0.1, "Al 3p": 0.31}}, "structure": {"cell": {"a": 4.459, "b": 6.823, "c": 13.322}, "sites": [["Ti", "2a", 0, 0, 0], ["Ti", "4i", 0, 0, 0.3101], ["Ti", "4j", 0.5, 0, 0.1595], ["Au", "4h", 0, 0.2231, 0.5], ["Au", "8l", 0, 0.2762, 0.1557], ["Al", "2d", 0.5, 0, 0.5]], "relaxed_in": "r²SCAN", "starting_structure": "a calculated one from the Alexandria database"}, "ground_state": {"method": "r²SCAN", "program": "our DFT code", "energy_above_hull_meV_per_atom": 49, "magnetic_order": "ferromagnetic", "kind_of_order_is_decided_in_this_method": false}, "notes_on_the_results": {"notes": ["Within 1.5 eV of the Fermi level the density of states, per eV and atom and averaged over about 0.1 eV, is highest (1.52) at +1.05 eV. Within 1.5 eV of the Fermi level it is lowest (0.47) at the lower end of that range.", "The remaining notes are on the crystal's structure and ground state.", "The magnetic order is undecided, since the lowest states are too close to rank with confidence."]}, "run_times": {"this_property": ["Our DFT code, r²SCAN single point with density of states (12 atoms, 9×9×9 k-mesh, 16×16×16 k-mesh for the density of states, spin-polarised): 3.2 min on 16 vCPUs (Intel Xeon)."]}}